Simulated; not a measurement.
{"formula": "MgMnSiO5", "space_group": "P-1", "property": "relaxed structure and formation energy", "method": {"name": "r²SCAN+U (U = 1.7 eV on Mn)", "program": "dft", "known_error": "On oxides and halides with a U in our tests, it missed measured formation enthalpies by 0.03 eV per atom and volumes by 1% on average. Its competing phases and elements may have used any of our builds. Put on one zero, their energies agreed within 0.13 meV per atom in nine of ten, but about one magnetic run in fifty ended in another state."}, "notes": ["The hull is built from a list of measured and predicted phases of these elements, in the same method. Most of those were relaxed by a learned potential and then loosely by DFT, which in a few left the potential's cell as it was.", "The energies of the metals with a U, and of O₂, F₂ and Cl₂, each have a shift that is fitted to measured formation enthalpies.", "A label such as Mn1 counts that element's sites, in the structure's order.", "The formation energy is relative to hcp Mg, Mn's fitted energy, diamond Si and O₂'s fitted energy.", "Our list of phases has no other structure of this formula, so none was compared.", "The relaxed crystal is itself among the listed phases, one from the Materials Project.", "Its gap is called direct or indirect in the zone of the magnetic cell, which is twice as large as the crystal's primitive cell and folds its bands.", "In our tests on oxides, the gap in r²SCAN with a U missed measured ones by 0.5 eV on average, and was about as often too wide as too narrow.", "r²SCAN+U can choose the wrong magnetic order, or give one to a crystal that really has none."], "caution": "Some of these results are doubtful; see the notes after them.", "values": {"formation_energy_eV_per_atom": -2.605, "energy_above_hull_meV_per_atom": 62, "band_gap_eV": 2.0, "gap_is_direct": false, "least_direct_gap_eV": 2.08, "density_g_per_cm3": 3.94, "volume_Å3_per_atom": 9.87, "magnetic_order": "antiferromagnetic", "kind_of_order_is_decided_in_this_method": true, "net_moment_μB_per_formula_unit": 0.0, "dimensions_of_bonding": 3, "is_polar": false, "nearest_neighbours_Å": {"Si–O": 1.63, "Mn–O": 1.83, "Mg–O": 1.98}, "neighbours": {"Mg": "6 O (5 at 1.98 to 2.24 and 1 at 2.69 Å) [2 more O at 2.83 to 2.90 Å]", "Mn1 and Mn2": "6 O at 1.83 to 1.95 Å [MnO₆ octahedron, angles 84 to 96°]", "Si": "4 O (3 at 1.63 and 1 at 1.66 Å) [SiO₄ tetrahedron, angles 103 to 118°]", "O1 and O3": "1 Si at 1.63 Å, 1 Mn at 1.90 to 1.93 Å and 1 Mg at 2.02 to 2.05 Å", "O2": "2 Mn at 1.83 and 1.84 Å and 1 Mg at 1.98 Å", "O4": "1 Si at 1.66 Å, 1 Mn at 1.95 Å and 2 Mg at 2.17 and 2.24 Å", "O5": "1 Si at 1.63 Å, 1 Mn at 1.90 Å (Si–O–Mn 131°) and 1 Mg at 2.69 Å"}, "shortest_distances_of_other_pairs_Å": {"Mg–Mn": 3.02, "Mn–Si": 3.03, "Mg–Si": 3.07, "Mn–Mn": 3.38, "Mg–Mg": 3.39, "Si–Si": 3.68}, "lowest_mixture_of_other_formulas": [{"formula": "Mg2Mn3O8", "space_group": "R-3m", "share_of_atoms": 0.542, "formation_energy_eV_per_atom": -2.27, "structure_is_by_analogy": true}, {"formula": "SiO2", "space_group": "P3_221", "share_of_atoms": 0.25, "formation_energy_eV_per_atom": -3.12, "structure_is_from": "the Materials Project"}, {"formula": "MgSiO3", "space_group": "P2_1/c", "share_of_atoms": 0.208, "formation_energy_eV_per_atom": -3.158, "structure_is_from": "the Materials Project"}], "energy_above_that_mixture_meV_per_atom": 62}, "structure": {"cell": {"a": 5.048, "b": 5.313, "c": 6.762, "alpha": 105.61, "beta": 101.2, "gamma": 108.28}, "sites": [["Mg", "2i", 0.3508, 0.7117, 0.2701], ["Mn", "1a", 0, 0, 0], ["Mn", "1b", 0, 0, 0.5], ["Si", "2i", 0.3087, 0.6789, 0.7571], ["O", "2i", 0.0251, 0.6493, 0.8448], ["O", "2i", 0.1037, 0.9349, 0.2507], ["O", "2i", 0.2979, 0.3716, 0.6154], ["O", "2i", 0.3019, 0.8677, 0.5983], ["O", "2i", 0.4007, 0.2081, 0.0374]], "relaxed_in": "r²SCAN+U (U = 1.7 eV on Mn)", "before_relaxation": {"source": "a calculated one from the Materials Project", "space_group": "P-1", "cell": {"a": 5.232, "b": 5.254, "c": 6.932, "alpha": 105.08, "beta": 104.34, "gamma": 105.05}, "sites": [["Mg", "2i", 0.332, 0.6706, 0.2549], ["Mn", "1a", 0, 0, 0], ["Mn", "1b", 0, 0, 0.5], ["Si", "2i", 0.3188, 0.6802, 0.7496], ["O", "2i", 0.082, 0.67, 0.868], ["O", "2i", 0.0885, 0.9109, 0.2489], ["O", "2i", 0.2705, 0.3707, 0.5837], ["O", "2i", 0.3249, 0.9057, 0.6225], ["O", "2i", 0.3745, 0.2618, 0.079]]}}, "notes_on_the_results": {"notes": ["DFT reaches this structure both by itself and after a learned potential has taken the relaxation's first steps. No distortion of lower symmetry was looked for, except any that an order of spins or orbitals brings, so the crystal may be unstable against one.", "The crystal's relaxation moved far from the starting structure.", "Through its 6 O, Mg shares edges with 1 Mg and 2 Mn, and corners with 3 Mn and 5 Si. Through its 6 O, Mn1 shares corners with 6 Mg, 2 Mn (Mn–O–Mn 134°) and 4 Si. Through its 6 O, Mn2 shares edges with 4 Mg, and corners with 2 Mn (Mn–O–Mn 134°) and 4 Si. Through its 4 O, Si shares corners with 5 Mg and 4 Mn.", "Occupations of the d shells' natural orbitals, out of 1 for each spin, with U = 1.7 eV on Mn: Mn1, majority 0.99 × 3, 0.46, 0.44 and minority 0.34, 0.30, 0.17, 0.12, 0.11; Mn2, majority 0.99 × 3, 0.47, 0.44 and minority 0.35, 0.29, 0.19, 0.11, 0.10."]}, "run_times": {"relaxation_and_ground_state": ["The learned potential PET-OMat, first guess at the structure, which DFT may not use (16 atoms): 8 s on 4 vCPUs (AMD EPYC).", "r²SCAN+U single point, 18 runs (spin-polarised): from 6 s (16 atoms, 80 k-points, light settings) to 21 s (32 atoms, 120 k-points) on 16 vCPUs (AMD EPYC), summing to 3.0 min.", "r²SCAN+U single point, 3 runs (16 atoms, 60 k-points, light settings): from 9 s to 16 s (spin-polarised) on 4 vCPUs (AMD EPYC), summing to 34 s.", "r²SCAN+U relaxation, 5 runs (spin-polarised): from 9 s (16 atoms, 48 k-points, 2 steps) to 17 s (32 atoms, 40 k-points, 5 steps) on 16 vCPUs (AMD EPYC), summing to 65 s.", "r²SCAN+U single point with band energies, 3 runs (32 atoms, 120 k-points, spin-polarised): from 32 s (bands at 15 k-points) to 44 s (bands at 125 k-points) on 16 vCPUs (AMD EPYC), summing to 1.9 min.", "Together these used 97 vCPU-minutes."]}}